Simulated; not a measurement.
{"material": "amorphous Al₁O₁.₂₉N₀.₁₄ on GaSb", "family": "amorphous insulators on silicon, germanium and other cubic channels", "design": {"channel": "GaSb", "host": "Al", "guest": null, "share": 0.3, "nitrogen": 0.1}, "what": "one periodic stack of amorphous Al₁O₁.₂₉N₀.₁₄ and GaSb(001), with two interfaces", "formula": "Al78Ga48N12O111Sb40", "method": "A stack is periodic, with two abrupt interfaces on GaSb(001), and has no native oxide, interlayer, hydrogen or fixed charge. Both of the channel's faces end in Ga. The insulator has just enough extra anions to take the electrons of the faces' cut bonds. The insulator was melted and quenched between the faces by the learned potential PET-MAD, with every mass set to 25 u, under restraints that keep the channel whole, its back bonds free of anions, the anions apart and the film unpolarised. Then r²SCAN relaxed it for up to about eight steps at one k-point, with the channel's inner planes held, and lined up the two sides by the potentials at their atoms. The insulator's edges are medians over 6 cells of the glass alone, which PET-MAD quenched and r²SCAN relaxed. They are from PBE0 with 1/ε∞ of exact exchange, in one snapshot of PET-MAD's zero-point and 300 K vibrations. The channel's edges are HSE06's at r²SCAN's lattice, with the valence edge raised as spin–orbit coupling raises r²SCAN's. The code is our DFT code, but for the channel's lattice and spin–orbit shift and the glass's ε∞, which are VASP's.", "check_against_measurements": {"summary": "This method failed its check, against internal photoemission from one group on 12 channels and photoemission from seven groups on silicon. Between channels, a change in the insulator's conduction edge over the channel's valence edge was 0.68 eV off (root mean square), where 0.5 was allowed and predicting no change gives 0.70. A change of insulator was 0.69 eV off for electrons, against 0.64, and 0.87 for holes, against 0.92. Without silica, both were about twice as far off as predicting no change. Against internal photoemission, the conduction edges of insulators other than silica lay 0.5 eV too low on silicon, on average, and 0.5 eV too high on germanium. Barriers for holes were 0.7 eV too high on average, and Al₂O₃'s and HfO₂'s on silicon 0.9 to 2.3 eV too high. Nine of the alloy channels weren't compared, SiGe among them. The channel's gap, which the barrier for electrons subtracts, is unchecked, as are the density, the permittivity and the bonds.", "properties": {}}, "caveats": ["The potential feels no long-range field, and it sets where the ions near the interface end up, and so the interface's dipole. Melting eight pairs again in r²SCAN moved their mean barriers by up to 0.7 eV, and the standard errors leave that out.", "A stack has a gap if r²SCAN gives it over 0.3 eV at its one k-point. The others are averaged in, and the mean is unsound if they are the majority.", "By our own rule, a cell is partly crystallised if its cations' strongest Bragg peak is over half a perfect crystal's. Glassy ones have 0.15 to 0.4 of it, and some lie between.", "The hybrid's gaps of these glasses can miss those of real films by about 2 eV either way. Silica's is 9.9 eV against a measured 8.9 (Afanas'ev and Stesmans, 2000)."], "against_photoemission": "This very pair wasn't compared. In the check's Al₂O₃ on GaSb, the insulator's conduction edge over the channel's valence edge is within 0.1 eV of one group's measured value, and the barrier for holes is 1.14 eV above what follows from that group's gap of the insulator. Nitrogen moves the valence edge, and this design may miss by another amount.", "this_stack": {"electron_barrier_ev": 2.03, "hole_barrier_ev": 3.932, "r2scan_gap_at_one_k_point_ev": 1.031}, "mean_of_all_stacks": {"electron_barrier_ev": 2.209, "hole_barrier_ev": 3.754, "percent_with_a_gap": 100.0}, "partly_crystallised": false, "strongest_bragg_peak_of_the_cations": 0.148, "mean_atom_of_the_channel_faces": {"bonds_to_insulator_anions": 2.0, "bonds_to_insulator_cations": 0.312, "bonds_along_the_face": 0.0, "share_with_under_four_bonds": 0.125}, "largest_force_left_ev_angstrom": 0.118, "quench_ps": 13.8, "structure_from_learned_potential": {"lattice_angstrom": [[12.272, 0.0, 0.0], [0.0, 12.272, 0.0], [0.0, 0.0, 32.809]], "sites_fractional": [["Ga", 0.956, 0.9917, 0.4748], ["Ga", 0.2685, 0.2685, 0.4796], ["Ga", 0.0039, 0.4786, 0.4636], ["Ga", 0.2506, 0.8323, 0.4751], ["Ga", 0.5525, 0.0315, 0.4595], ["Ga", 0.7026, 0.2567, 0.4733], ["Ga", 0.4613, 0.4822, 0.4544], ["Ga", 0.7867, 0.7677, 0.4767], ["Sb", 0.1337, 0.359, 0.4202], ["Sb", 0.3827, 0.1334, 0.4246], ["Sb", 0.1131, 0.8973, 0.4199], ["Sb", 0.3486, 0.6393, 0.4207], ["Sb", 0.6208, 0.3785, 0.4147], ["Sb", 0.8577, 0.1321, 0.4234], ["Sb", 0.6417, 0.8648, 0.4216], ["Sb", 0.8795, 0.6224, 0.4243], ["Ga", 0.9947, 0.24, 0.3753], ["Ga", 0.2559, 0.0057, 0.375], ["Ga", 0.0024, 0.7494, 0.3757], ["Ga", 0.2492, 0.4987, 0.3735], ["Ga", 0.4975, 0.2481, 0.372], ["Ga", 0.754, 0.9994, 0.3741], ["Ga", 0.4966, 0.7444, 0.3759], ["Ga", 0.7548, 0.5048, 0.3736], ["Sb", 0.125, 0.125, 0.3273], ["Sb", 0.375, 0.375, 0.3273], ["Sb", 0.125, 0.625, 0.3273], ["Sb", 0.375, 0.875, 0.3273], ["Sb", 0.625, 0.125, 0.3273], ["Sb", 0.875, 0.375, 0.3273], ["Sb", 0.625, 0.625, 0.3273], ["Sb", 0.875, 0.875, 0.3273], ["Ga", 0.0, 0.0, 0.2805], ["Ga", 0.25, 0.25, 0.2805], ["Ga", 0.0, 0.5, 0.2805], ["Ga", 0.25, 0.75, 0.2805], ["Ga", 0.5, 0.0, 0.2805], ["Ga", 0.75, 0.25, 0.2805], ["Ga", 0.5, 0.5, 0.2805], ["Ga", 0.75, 0.75, 0.2805], ["Sb", 0.125, 0.375, 0.2338], ["Sb", 0.375, 0.125, 0.2338], ["Sb", 0.125, 0.875, 0.2338], ["Sb", 0.375, 0.625, 0.2338], ["Sb", 0.625, 0.375, 0.2338], ["Sb", 0.875, 0.125, 0.2338], ["Sb", 0.625, 0.875, 0.2338], ["Sb", 0.875, 0.625, 0.2338], ["Ga", 0.0, 0.25, 0.187], ["Ga", 0.25, 0.0, 0.187], ["Ga", 0.0, 0.75, 0.187], ["Ga", 0.25, 0.5, 0.187], ["Ga", 0.5, 0.25, 0.187], ["Ga", 0.75, 0.0, 0.187], ["Ga", 0.5, 0.75, 0.187], ["Ga", 0.75, 0.5, 0.187], ["Sb", 0.125, 0.125, 0.1403], ["Sb", 0.375, 0.375, 0.1403], ["Sb", 0.125, 0.625, 0.1403], ["Sb", 0.375, 0.875, 0.1403], ["Sb", 0.625, 0.125, 0.1403], ["Sb", 0.875, 0.375, 0.1403], ["Sb", 0.625, 0.625, 0.1403], ["Sb", 0.875, 0.875, 0.1403], ["Ga", 0.9962, 0.0048, 0.0958], ["Ga", 0.254, 0.2477, 0.0904], ["Ga", 0.0017, 0.5017, 0.0914], ["Ga", 0.2543, 0.7469, 0.0923], ["Ga", 0.4972, 0.0028, 0.0932], ["Ga", 0.7439, 0.2539, 0.0931], ["Ga", 0.4946, 0.5085, 0.0926], ["Ga", 0.755, 0.7403, 0.0915], ["Sb", 0.1182, 0.375, 0.043], ["Sb", 0.3993, 0.1377, 0.0433], ["Sb", 0.1249, 0.8858, 0.0502], ["Sb", 0.3888, 0.643, 0.0422], ["Sb", 0.6178, 0.3807, 0.0479], ["Sb", 0.8732, 0.1264, 0.048], ["Sb", 0.6246, 0.8691, 0.0485], ["Sb", 0.8805, 0.6232, 0.0387], ["Ga", 0.9541, 0.2802, 0.9999], ["Ga", 0.2233, 0.0548, 0.0132], ["Ga", 0.9861, 0.7885, 0.9997], ["Ga", 0.2871, 0.4795, 0.0067], ["Ga", 0.4961, 0.2924, 0.9871], ["Ga", 0.772, 0.9715, 0.0072], ["Ga", 0.5455, 0.7687, 0.9835], ["Ga", 0.7527, 0.479, 0.9965], ["Al", 0.7782, 0.1239, 0.7274], ["O", 0.0651, 0.1407, 0.7995], ["Al", 0.5533, 0.7744, 0.6468], ["Al", 0.8286, 0.9114, 0.9272], ["O", 0.9054, 0.639, 0.7334], ["O", 0.6611, 0.1159, 0.4892], ["O", 0.1817, 0.1939, 0.9976], ["Al", 0.3756, 0.475, 0.9337], ["Al", 0.2998, 0.2957, 0.8775], ["Al", 0.8488, 0.4181, 0.5313], ["Al", 0.3067, 0.4516, 0.536], ["Al", 0.6421, 0.5468, 0.6746], ["Al", 0.7161, 0.2988, 0.5998], ["O", 0.8278, 0.2869, 0.5055], ["O", 0.5777, 0.3283, 0.5032], ["O", 0.5048, 0.5017, 0.7437], ["O", 0.8214, 0.2659, 0.6359], ["O", 0.0302, 0.2951, 0.6558], ["O", 0.4175, 0.2222, 0.8639], ["O", 0.0088, 0.2242, 0.9499], ["O", 0.9226, 0.7668, 0.6284], ["Al", 0.8689, 0.1873, 0.5415], ["Al", 0.9276, 0.7911, 0.538], ["O", 0.9175, 0.0313, 0.6234], ["Al", 0.6097, 0.9617, 0.9221], ["O", 0.5589, 0.6671, 0.6841], ["O", 0.5154, 0.9872, 0.5104], ["O", 0.0839, 0.4139, 0.7976], ["O", 0.9325, 0.8443, 0.4862], ["O", 0.4611, 0.276, 0.7795], ["N", 0.5828, 0.2474, 0.9431], ["N", 0.7838, 0.7581, 0.5336], ["O", 0.4745, 0.0822, 0.7997], ["O", 0.1423, 0.9402, 0.8858], ["O", 0.8212, 0.3397, 0.9804], ["Al", 0.6167, 0.575, 0.9165], ["O", 0.1205, 0.6582, 0.7867], ["Al", 0.5095, 0.9885, 0.8384], ["N", 0.3898, 0.3555, 0.5747], ["Al", 0.8427, 0.133, 0.6516], ["O", 0.0012, 0.8845, 0.5682], ["Al", 0.2022, 0.6819, 0.8344], ["O", 0.2897, 0.812, 0.9282], ["O", 0.8905, 0.5821, 0.8105], ["Al", 0.4624, 0.6699, 0.5177], ["Al", 0.1793, 0.5162, 0.7789], ["O", 0.0811, 0.7712, 0.9503], ["Al", 0.0667, 0.4084, 0.6936], ["O", 0.0797, 0.8828, 0.6453], ["Al", 0.3207, 0.8506, 0.6185], ["O", 0.1152, 0.7756, 0.7216], ["Al", 0.7786, 0.3018, 0.8476], ["Al", 0.2536, 0.9283, 0.851], ["Al", 0.4318, 0.4173, 0.7762], ["Al", 0.8966, 0.8463, 0.8381], ["Al", 0.8465, 0.5197, 0.7078], ["Al", 0.4402, 0.004, 0.6771], ["O", 0.097, 0.5229, 0.7297], ["Al", 0.4847, 0.6382, 0.7318], ["O", 0.241, 0.0582, 0.8282], ["O", 0.6432, 0.9655, 0.7392], ["Al", 0.0419, 0.5483, 0.5576], ["O", 0.7702, 0.6081, 0.6659], ["O", 0.1857, 0.5392, 0.5529], ["O", 0.7491, 0.4958, 0.5099], ["Al", 0.1441, 0.1659, 0.85], ["Al", 0.248, 0.0158, 0.5479], ["O", 0.3104, 0.5479, 0.6204], ["O", 0.9014, 0.0367, 0.9211], ["O", 0.9845, 0.2349, 0.5674], ["Al", 0.4525, 0.8816, 0.5344], ["Al", 0.0797, 0.3413, 0.5638], ["O", 0.3871, 0.3807, 0.6616], ["O", 0.4218, 0.7402, 0.6277], ["N", 0.9632, 0.8164, 0.7877], ["O", 0.3124, 0.4322, 0.887], ["O", 0.9075, 0.6117, 0.9003], ["O", 0.3142, 0.1445, 0.61], ["O", 0.7067, 0.4615, 0.7101], ["Al", 0.4956, 0.381, 0.6227], ["N", 0.3043, 0.9497, 0.6609], ["O", 0.1994, 0.9301, 0.511], ["Al", 0.9205, 0.1757, 0.9121], ["N", 0.7181, 0.084, 0.6749], ["Al", 0.0431, 0.1939, 0.6924], ["Al", 0.9264, 0.9017, 0.654], ["O", 0.6925, 0.4648, 0.9429], ["O", 0.8682, 0.869, 0.9785], ["O", 0.1971, 0.4368, 0.6737], ["O", 0.2739, 0.5635, 0.8199], ["O", 0.7111, 0.9957, 0.9565], ["O", 0.1865, 0.3147, 0.6016], ["Al", 0.9203, 0.1029, 0.8044], ["Al", 0.4305, 0.7946, 0.8958], ["O", 0.5051, 0.8679, 0.9378], ["Al", 0.9973, 0.9853, 0.8833], ["Al", 0.6108, 0.4389, 0.8404], ["O", 0.6585, 0.9526, 0.568], ["Al", 0.8814, 0.899, 0.7499], ["O", 0.2099, 0.8224, 0.8183], ["O", 0.9327, 0.0594, 0.529], ["O", 0.7828, 0.7542, 0.8317], ["O", 0.3643, 0.598, 0.6998], ["O", 0.1255, 0.0791, 0.6795], ["O", 0.838, 0.208, 0.8167], ["Al", 0.0492, 0.6536, 0.7351], ["Al", 0.7264, 0.3639, 0.7515], ["O", 0.8774, 0.4104, 0.8478], ["Al", 0.6614, 0.7961, 0.8563], ["O", 0.1299, 0.6761, 0.882], ["O", 0.2084, 0.2066, 0.9017], ["O", 0.7372, 0.175, 0.5665], ["O", 0.5515, 0.7267, 0.8768], ["N", 0.381, 0.3872, 0.9763], ["Al", 0.368, 0.1878, 0.808], ["Al", 0.7172, 0.3186, 0.9396], ["O", 0.9614, 0.9223, 0.7059], ["O", 0.8074, 0.2567, 0.9019], ["O", 0.9067, 0.1552, 0.7005], ["O", 0.3597, 0.4032, 0.4875], ["O", 0.3814, 0.7878, 0.5004], ["O", 0.5413, 0.7674, 0.5446], ["Al", 0.7902, 0.7342, 0.6438], ["O", 0.2019, 0.3347, 0.5287], ["O", 0.8505, 0.037, 0.7631], ["N", 0.3689, 0.9429, 0.5749], ["Al", 0.0014, 0.0256, 0.5773], ["Al", 0.6341, 0.0736, 0.5423], ["O", 0.2862, 0.1482, 0.5291], ["O", 0.2358, 0.2712, 0.8287], ["O", 0.4834, 0.527, 0.9038], ["Al", 0.5921, 0.1669, 0.6719], ["O", 0.7804, 0.8625, 0.6696], ["O", 0.0258, 0.135, 0.8772], ["Al", 0.3827, 0.5407, 0.8576], ["O", 0.6891, 0.5412, 0.8681], ["Al", 0.3154, 0.4565, 0.7042], ["Al", 0.6749, 0.9487, 0.6876], ["O", 0.8202, 0.3984, 0.5839], ["O", 0.3395, 0.6772, 0.8767], ["O", 0.5364, 0.5565, 0.4998], ["Al", 0.6228, 0.459, 0.5235], ["Al", 0.184, 0.3065, 0.7714], ["O", 0.7673, 0.8017, 0.7559], ["O", 0.4891, 0.1139, 0.7101], ["O", 0.6047, 0.8914, 0.8198], ["Al", 0.1697, 0.8886, 0.9361], ["O", 0.0171, 0.6875, 0.5615], ["Al", 0.4194, 0.6024, 0.6497], ["O", 0.2746, 0.5707, 0.9507], ["O", 0.544, 0.8962, 0.6726], ["O", 0.9215, 0.9893, 0.8367], ["Al", 0.9386, 0.4437, 0.7985], ["O", 0.6038, 0.3851, 0.574], ["Al", 0.1434, 0.1656, 0.9482], ["O", 0.6972, 0.3982, 0.8019], ["Al", 0.113, 0.8206, 0.7754], ["Al", 0.5417, 0.1658, 0.7574], ["Al", 0.8384, 0.5492, 0.8611], ["O", 0.1501, 0.9534, 0.7523], ["O", 0.5629, 0.058, 0.8836], ["N", 0.9375, 0.8436, 0.8917], ["Al", 0.268, 0.4055, 0.6295], ["N", 0.2871, 0.4186, 0.7576], ["O", 0.6329, 0.3073, 0.8645], ["Al", 0.4345, 0.0736, 0.5941], ["O", 0.7102, 0.8821, 0.8953], ["O", 0.5087, 0.0793, 0.6382], ["O", 0.2129, 0.7573, 0.5985], ["O", 0.9385, 0.4644, 0.673], ["Al", 0.1786, 0.073, 0.777], ["O", 0.0944, 0.2892, 0.7286], ["N", 0.9895, 0.4562, 0.5187], ["Al", 0.2806, 0.2443, 0.5706], ["O", 0.1443, 0.0424, 0.5872], ["O", 0.5172, 0.1537, 0.5607], ["O", 0.2667, 0.1776, 0.7642], ["O", 0.6666, 0.7544, 0.6143], ["Al", 0.0603, 0.7886, 0.6034], ["O", 0.5385, 0.5152, 0.6377], ["O", 0.6185, 0.6633, 0.9581], ["Al", 0.0005, 0.7155, 0.9051], ["Al", 0.113, 0.9191, 0.6979], ["Al", 0.6727, 0.8129, 0.5628], ["Al", 0.2669, 0.6313, 0.5805], ["Al", 0.2391, 0.6777, 0.9191], ["Al", 0.6285, 0.8459, 0.7674], ["Al", 0.8552, 0.7015, 0.782], ["O", 0.3962, 0.9093, 0.8606], ["Al", 0.5079, 0.2919, 0.5481], ["O", 0.8689, 0.4148, 0.7518], ["Al", 0.5469, 0.2088, 0.891], ["O", 0.5982, 0.2838, 0.6384], ["O", 0.5286, 0.7464, 0.7603], ["O", 0.3702, 0.5936, 0.5454], ["O", 0.4756, 0.4698, 0.8253], ["O", 0.1682, 0.0183, 0.9578], ["Al", 0.2148, 0.058, 0.637], ["O", 0.0247, 0.4503, 0.5963], ["N", 0.6723, 0.2258, 0.7393], ["Al", 0.9264, 0.3727, 0.6279]]}, "structure_after_r2scan": {"lattice_angstrom": [[12.272, 0.0, 0.0], [0.0, 12.272, 0.0], [0.0, 0.0, 32.809]], "sites_fractional": [["Ga", 0.9517, 0.9878, 0.4762], ["Ga", 0.2571, 0.2942, 0.4718], ["Ga", 0.9927, 0.4802, 0.4643], ["Ga", 0.2426, 0.8275, 0.4767], ["Ga", 0.5402, 0.0297, 0.4639], ["Ga", 0.6955, 0.2509, 0.4736], ["Ga", 0.4598, 0.4881, 0.4554], ["Ga", 0.774, 0.7683, 0.478], ["Sb", 0.1211, 0.3701, 0.4168], ["Sb", 0.3761, 0.138, 0.4281], ["Sb", 0.1095, 0.8992, 0.4212], ["Sb", 0.3475, 0.6418, 0.4205], ["Sb", 0.6162, 0.3797, 0.4164], ["Sb", 0.8533, 0.1288, 0.4245], ["Sb", 0.6333, 0.8691, 0.4234], ["Sb", 0.8719, 0.6262, 0.4257], ["Ga", 0.9892, 0.2357, 0.3747], ["Ga", 0.2545, 0.0068, 0.376], ["Ga", 0.0007, 0.7488, 0.3762], ["Ga", 0.2502, 0.5016, 0.3725], ["Ga", 0.4952, 0.2472, 0.3732], ["Ga", 0.7507, 0.9967, 0.3742], ["Ga", 0.4964, 0.7458, 0.3758], ["Ga", 0.7527, 0.5035, 0.3741], ["Sb", 0.125, 0.125, 0.3273], ["Sb", 0.375, 0.375, 0.3273], ["Sb", 0.125, 0.625, 0.3273], ["Sb", 0.375, 0.875, 0.3273], ["Sb", 0.625, 0.125, 0.3273], ["Sb", 0.875, 0.375, 0.3273], ["Sb", 0.625, 0.625, 0.3273], ["Sb", 0.875, 0.875, 0.3273], ["Ga", 0.0, 0.0, 0.2805], ["Ga", 0.25, 0.25, 0.2805], ["Ga", 0.0, 0.5, 0.2805], ["Ga", 0.25, 0.75, 0.2805], ["Ga", 0.5, 0.0, 0.2805], ["Ga", 0.75, 0.25, 0.2805], ["Ga", 0.5, 0.5, 0.2805], ["Ga", 0.75, 0.75, 0.2805], ["Sb", 0.125, 0.375, 0.2338], ["Sb", 0.375, 0.125, 0.2338], ["Sb", 0.125, 0.875, 0.2338], ["Sb", 0.375, 0.625, 0.2338], ["Sb", 0.625, 0.375, 0.2338], ["Sb", 0.875, 0.125, 0.2338], ["Sb", 0.625, 0.875, 0.2338], ["Sb", 0.875, 0.625, 0.2338], ["Ga", 0.0, 0.25, 0.187], ["Ga", 0.25, 0.0, 0.187], ["Ga", 0.0, 0.75, 0.187], ["Ga", 0.25, 0.5, 0.187], ["Ga", 0.5, 0.25, 0.187], ["Ga", 0.75, 0.0, 0.187], ["Ga", 0.5, 0.75, 0.187], ["Ga", 0.75, 0.5, 0.187], ["Sb", 0.125, 0.125, 0.1403], ["Sb", 0.375, 0.375, 0.1403], ["Sb", 0.125, 0.625, 0.1403], ["Sb", 0.375, 0.875, 0.1403], ["Sb", 0.625, 0.125, 0.1403], ["Sb", 0.875, 0.375, 0.1403], ["Sb", 0.625, 0.625, 0.1403], ["Sb", 0.875, 0.875, 0.1403], ["Ga", 0.9958, 0.0046, 0.0958], ["Ga", 0.2509, 0.2486, 0.0902], ["Ga", 0.0013, 0.5011, 0.0913], ["Ga", 0.253, 0.7482, 0.0926], ["Ga", 0.4977, 0.0019, 0.0934], ["Ga", 0.7441, 0.2527, 0.0935], ["Ga", 0.4952, 0.509, 0.0927], ["Ga", 0.7546, 0.7387, 0.0918], ["Sb", 0.1144, 0.3723, 0.0427], ["Sb", 0.3945, 0.1343, 0.0435], ["Sb", 0.1207, 0.8814, 0.0501], ["Sb", 0.3846, 0.6406, 0.0418], ["Sb", 0.6132, 0.3747, 0.0483], ["Sb", 0.869, 0.1224, 0.0479], ["Sb", 0.6187, 0.8628, 0.0493], ["Sb", 0.8755, 0.6185, 0.0386], ["Ga", 0.9508, 0.274, 1.0], ["Ga", 0.2186, 0.0484, 0.0135], ["Ga", 0.9796, 0.7839, 0.0009], ["Ga", 0.2827, 0.474, 0.0081], ["Ga", 0.4902, 0.2826, 0.9886], ["Ga", 0.7653, 0.9669, 0.0087], ["Ga", 0.5356, 0.7598, 0.9851], ["Ga", 0.7477, 0.4719, 0.9974], ["Al", 0.7635, 0.1123, 0.7289], ["O", 0.0562, 0.1299, 0.8], ["Al", 0.5414, 0.7645, 0.6483], ["Al", 0.8197, 0.9046, 0.9289], ["O", 0.8945, 0.6273, 0.7351], ["O", 0.6507, 0.1125, 0.4919], ["O", 0.1778, 0.1862, 0.9972], ["Al", 0.3695, 0.4642, 0.9352], ["Al", 0.292, 0.2854, 0.8778], ["Al", 0.8423, 0.4098, 0.5321], ["Al", 0.3022, 0.4454, 0.5377], ["Al", 0.6311, 0.5369, 0.6769], ["Al", 0.7077, 0.2936, 0.6007], ["O", 0.8198, 0.2796, 0.5066], ["O", 0.5673, 0.3268, 0.5035], ["O", 0.4956, 0.4949, 0.7456], ["O", 0.8109, 0.2598, 0.6374], ["O", 0.021, 0.2838, 0.657], ["O", 0.4104, 0.2133, 0.864], ["O", 0.0023, 0.2165, 0.9502], ["O", 0.9099, 0.7573, 0.6296], ["Al", 0.8619, 0.1812, 0.5428], ["Al", 0.9166, 0.7852, 0.5387], ["O", 0.9065, 0.0222, 0.6257], ["Al", 0.601, 0.9543, 0.9239], ["O", 0.5491, 0.6582, 0.6859], ["O", 0.5056, 0.9827, 0.5149], ["O", 0.0743, 0.4015, 0.7997], ["O", 0.92, 0.8429, 0.4877], ["O", 0.4512, 0.2669, 0.7794], ["N", 0.5758, 0.2378, 0.9444], ["N", 0.7731, 0.7498, 0.5346], ["O", 0.4644, 0.0723, 0.7998], ["O", 0.134, 0.9283, 0.8867], ["O", 0.8161, 0.3333, 0.9817], ["Al", 0.6086, 0.5663, 0.9183], ["O", 0.1103, 0.6456, 0.7887], ["Al", 0.4996, 0.9803, 0.8391], ["N", 0.3826, 0.3486, 0.5752], ["Al", 0.8292, 0.1256, 0.6525], ["O", 0.9906, 0.876, 0.5698], ["Al", 0.1928, 0.6702, 0.8361], ["O", 0.2823, 0.8018, 0.9299], ["O", 0.8809, 0.5718, 0.8123], ["Al", 0.4539, 0.6668, 0.5206], ["Al", 0.169, 0.5041, 0.781], ["O", 0.072, 0.764, 0.9521], ["Al", 0.0549, 0.397, 0.6953], ["O", 0.0674, 0.8706, 0.6472], ["Al", 0.3066, 0.8394, 0.622], ["O", 0.1064, 0.762, 0.7235], ["Al", 0.7696, 0.2936, 0.8488], ["Al", 0.2444, 0.9174, 0.8515], ["Al", 0.4229, 0.4083, 0.7772], ["Al", 0.8877, 0.8366, 0.8396], ["Al", 0.8365, 0.5083, 0.7091], ["Al", 0.4256, 0.9945, 0.6764], ["O", 0.0853, 0.5103, 0.732], ["Al", 0.473, 0.6305, 0.7332], ["O", 0.2308, 0.047, 0.8289], ["O", 0.6359, 0.9569, 0.7401], ["Al", 0.032, 0.5418, 0.5583], ["O", 0.759, 0.5981, 0.6677], ["O", 0.1771, 0.5273, 0.5531], ["O", 0.7442, 0.4886, 0.5103], ["Al", 0.1365, 0.1548, 0.8505], ["Al", 0.2348, 0.9977, 0.5528], ["O", 0.297, 0.5395, 0.6217], ["O", 0.8934, 0.0288, 0.9223], ["O", 0.9753, 0.2344, 0.5682], ["Al", 0.4408, 0.8762, 0.5379], ["Al", 0.071, 0.339, 0.561], ["O", 0.3753, 0.3743, 0.6623], ["O", 0.409, 0.7297, 0.6305], ["N", 0.953, 0.8046, 0.7894], ["O", 0.3052, 0.4211, 0.8889], ["O", 0.9006, 0.6014, 0.9022], ["O", 0.2985, 0.1473, 0.6189], ["O", 0.6969, 0.4506, 0.7121], ["Al", 0.4842, 0.3733, 0.6234], ["N", 0.2877, 0.9382, 0.6644], ["O", 0.1864, 0.9219, 0.5133], ["Al", 0.9133, 0.1675, 0.9124], ["N", 0.7031, 0.0766, 0.675], ["Al", 0.029, 0.1833, 0.6943], ["Al", 0.916, 0.8915, 0.6561], ["O", 0.6844, 0.456, 0.9447], ["O", 0.8614, 0.8645, 0.9804], ["O", 0.1849, 0.4266, 0.6755], ["O", 0.2629, 0.5509, 0.8222], ["O", 0.7027, 0.9882, 0.9582], ["O", 0.1757, 0.3169, 0.5996], ["Al", 0.9112, 0.0921, 0.8053], ["Al", 0.4217, 0.7867, 0.8972], ["O", 0.4966, 0.8599, 0.9398], ["Al", 0.989, 0.9755, 0.8848], ["Al", 0.6017, 0.4311, 0.8422], ["O", 0.6591, 0.9473, 0.5696], ["Al", 0.8705, 0.8876, 0.7514], ["O", 0.2009, 0.81, 0.8196], ["O", 0.928, 0.0545, 0.5309], ["O", 0.7738, 0.7448, 0.834], ["O", 0.3531, 0.5878, 0.7013], ["O", 0.1117, 0.0683, 0.6828], ["O", 0.8334, 0.1982, 0.8199], ["Al", 0.0386, 0.6412, 0.7371], ["Al", 0.7183, 0.3528, 0.754], ["O", 0.8694, 0.4013, 0.85], ["Al", 0.6527, 0.789, 0.8579], ["O", 0.1217, 0.6671, 0.8841], ["O", 0.2019, 0.1959, 0.9021], ["O", 0.7317, 0.1694, 0.5683], ["O", 0.543, 0.7203, 0.8788], ["N", 0.3774, 0.381, 0.9792], ["Al", 0.3602, 0.1788, 0.808], ["Al", 0.7101, 0.3097, 0.9412], ["O", 0.9523, 0.9091, 0.7079], ["O", 0.799, 0.248, 0.9034], ["O", 0.8923, 0.1447, 0.7016], ["O", 0.3487, 0.4147, 0.4868], ["O", 0.3721, 0.7834, 0.5029], ["O", 0.5312, 0.7641, 0.5479], ["Al", 0.7784, 0.7249, 0.6455], ["O", 0.2, 0.3139, 0.5268], ["O", 0.8404, 0.0259, 0.7644], ["N", 0.3546, 0.9291, 0.5791], ["Al", 0.9906, 0.0157, 0.5798], ["Al", 0.6272, 0.0686, 0.5456], ["O", 0.3061, 0.1208, 0.5441], ["O", 0.228, 0.2607, 0.8292], ["O", 0.4764, 0.5171, 0.905], ["Al", 0.5739, 0.1504, 0.6665], ["O", 0.77, 0.8534, 0.6717], ["O", 0.0198, 0.1244, 0.8784], ["Al", 0.3738, 0.53, 0.8592], ["O", 0.6809, 0.5331, 0.87], ["Al", 0.3031, 0.4469, 0.7058], ["Al", 0.6628, 0.9399, 0.6882], ["O", 0.8123, 0.3915, 0.5846], ["O", 0.3319, 0.667, 0.878], ["O", 0.5308, 0.5558, 0.5025], ["Al", 0.6172, 0.4548, 0.5246], ["Al", 0.174, 0.2949, 0.7724], ["O", 0.7563, 0.7905, 0.758], ["O", 0.4804, 0.1057, 0.7086], ["O", 0.5953, 0.883, 0.8211], ["Al", 0.1624, 0.8789, 0.9371], ["O", 0.0064, 0.6802, 0.5616], ["Al", 0.407, 0.5916, 0.6512], ["O", 0.2691, 0.5613, 0.9523], ["O", 0.5318, 0.8874, 0.6735], ["O", 0.9145, 0.9791, 0.8379], ["Al", 0.9296, 0.4329, 0.8003], ["O", 0.5974, 0.3812, 0.5747], ["Al", 0.136, 0.1559, 0.9484], ["O", 0.6902, 0.3913, 0.8043], ["Al", 0.1031, 0.8085, 0.7769], ["Al", 0.533, 0.1571, 0.7569], ["Al", 0.8303, 0.5395, 0.8631], ["O", 0.1418, 0.9405, 0.7539], ["O", 0.5529, 0.0489, 0.8846], ["N", 0.928, 0.8347, 0.8934], ["Al", 0.2547, 0.3989, 0.631], ["N", 0.2771, 0.4081, 0.759], ["O", 0.6242, 0.2993, 0.8661], ["Al", 0.4087, 0.0758, 0.5904], ["O", 0.7013, 0.8755, 0.8969], ["O", 0.4891, 0.065, 0.6352], ["O", 0.199, 0.7464, 0.6005], ["O", 0.9288, 0.4536, 0.6741], ["Al", 0.1695, 0.0619, 0.7774], ["O", 0.0822, 0.2785, 0.7302], ["N", 0.9854, 0.4452, 0.5192], ["Al", 0.2709, 0.2365, 0.5733], ["O", 0.1327, 0.0333, 0.5908], ["O", 0.515, 0.1518, 0.5636], ["O", 0.2576, 0.1668, 0.7648], ["O", 0.6556, 0.7466, 0.6161], ["Al", 0.0472, 0.7785, 0.6049], ["O", 0.5271, 0.5061, 0.6397], ["O", 0.6102, 0.6547, 0.96], ["Al", 0.9919, 0.7067, 0.9071], ["Al", 0.1045, 0.9058, 0.6994], ["Al", 0.6647, 0.8075, 0.5647], ["Al", 0.2546, 0.6228, 0.5816], ["Al", 0.2328, 0.6671, 0.9203], ["Al", 0.6182, 0.8378, 0.7685], ["Al", 0.8452, 0.6907, 0.7837], ["O", 0.3866, 0.901, 0.8618], ["Al", 0.5022, 0.2866, 0.5486], ["O", 0.8602, 0.4045, 0.7535], ["Al", 0.5389, 0.1999, 0.892], ["O", 0.5859, 0.2741, 0.638], ["O", 0.5164, 0.74, 0.7612], ["O", 0.361, 0.5893, 0.5477], ["O", 0.4664, 0.4599, 0.8266], ["O", 0.1608, 0.0092, 0.9586], ["Al", 0.2035, 0.0526, 0.6411], ["O", 0.0143, 0.4449, 0.5968], ["N", 0.6666, 0.2146, 0.7454], ["Al", 0.9196, 0.3626, 0.6279]]}, "definitions": "The barrier for holes is the channel's valence edge less the insulator's, and that for electrons is the insulator's conduction edge less the channel's. By our own rule, the glass's valence edge passes over one filled level for every 20 anions, which in oxides usually puts it 0.2 to 0.7 eV under the highest, and with nitrogen can put it further. Its conduction edge passes over up to as many empty levels that are spread over fewer than ten atoms.", "run_times": ["r²SCAN and HSE06 on the channel's crystal in our DFT code (8 atoms): 64 s on 16 vCPUs (AMD EPYC).", "melt, quench and vibrations of the glass with PET-MAD, 6 runs (124 atoms): 1,336 to 3,092 s each on 4 vCPUs (AMD EPYC, Intel Xeon).", "r²SCAN relaxation of the glass in our DFT code, 6 runs (124 atoms): 96 to 401 s each on 16 vCPUs (AMD EPYC, Intel Xeon).", "levels of the glass in our DFT code, once with HSE06 and twice with dielectric-dependent PBE0, 6 runs (124 atoms): 102 to 258 s each on 16 vCPUs (AMD EPYC, Intel Xeon).", "melt and quench of the insulator on the channel with PET-MAD, 10 runs (289 atoms): 699 to 4,412 s each on 16 vCPUs (AMD EPYC, Intel Xeon).", "r²SCAN relaxation of the stack in our DFT code, 10 runs (289 atoms): 236 to 620 s each on 16 vCPUs (AMD EPYC, Intel Xeon)."]}